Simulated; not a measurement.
{"formula": "LaRu2CP", "space_group": "Cmcm", "property": "Bader charges", "method": {"name": "r²SCAN, with Bader's analysis of the density", "program": "our DFT code", "known_error": "In our tests on over 100 crystals, our DFT code's and VASP's mean charges of an element differed by 0.01 e in the median, and by about 0.3 e at most, in perchlorates, where our DFT code's match a calculation with all the electrons."}, "notes": ["A Bader charge is not an oxidation state: in a salt it's usually smaller, and in an alloy it also counts how the atoms share the space.", "Our own script averages the atoms' charges, and gives any maximum of the density on a bond between two like atoms of a non-metal or metalloid to those atoms.", "Electrons between the atoms, as in an electride, count as an atom's unless the density has a maximum there."], "structure": {"cell": {"a": 3.974, "b": 10.979, "c": 7.164}, "sites": [["La", "4c", 0, 0.4515, 0.25], ["Ru", "8f", 0, 0.1668, 0.0547], ["C", "4a", 0, 0, 0], ["P", "4c", 0, 0.729, 0.25]], "relaxed_in": "r²SCAN", "starting_structure": "a calculated one, made by putting other elements into a structure from the Materials Project or the Crystallography Open Database and relaxing it with the learned potential PET-OMat"}, "values": {"mean_charges_e": {"La": 1.64, "Ru": 0.04, "C": -1.06, "P": -0.65}, "mean_basin_volumes_Å3": {"La": 18.8, "Ru": 15.9, "C": 11.5, "P": 16.0}}, "ground_state": {"method": "r²SCAN", "program": "our DFT code", "energy_above_hull_meV_per_atom": 16, "magnetic_order": "none"}, "run_times": {"this_property": ["Our DFT code, r²SCAN single point with Bader charges (10 atoms, 540 k-points): 32 s on 4 vCPUs (AMD EPYC)."]}}